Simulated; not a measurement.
{"material": "ZrO2 with Ba on 6.25% of the cation sites and compensating vacancies on 3.12% of the O sites, as a (001) film at -2% biaxial strain", "series": ["ZrO2 with n Ba on cation sites and n anion vacancies, in a cell of 32 formula units, as a (001) film at -2% strain: the number n changes", "Fluorite oxides with 2 Ba on cation sites and 2 anion vacancies, in a cell of 32 formula units, as a (001) film at -2% strain: the host changes", "ZrO2 with 2 X on cation sites and 2 anion vacancies, in a cell of 32 formula units, as a (001) film at -2% strain: the element X changes", "ZrO2 with 2 Ba on cation sites and 2 anion vacancies, in a cell of 32 formula units, as a (001) film: the strain changes"], "method": "Plane-wave PAW DFT in our DFT code, with static nuclei, in a neutral periodic cell of 32 formula units, Zr30Ba2O62. Structures were searched with the learned potential PET-MAD, which also proposed the steps, and relaxed on r²SCAN+rVV10's forces at the k-point (¼, ¼, ¼). Values in r²SCAN, PBEsol and LDA are each relaxed again in that functional, on its own lattice, and HSE06's are single points on the r²SCAN+rVV10 structures. Energies, gaps and charges are taken on four k-points that include Γ, after a search for lower electronic states, which also tries spin in the main method, and in the others if the gap is narrow. A gap is between the last filled and the first empty level there, a defect's included. The smooth cutoff is centred at 570 eV, or 510 eV in HSE06. The film is a bulk cell with no surfaces, whose plane is held at this strain from the same composition's stress-free polar phase (positive is tensile). It can stretch and shear out of that plane. The polar phase's long axis is a, its polar and spacer layers alternate along b, and its polar axis is c. Space groups are those of the pure oxides. The starting state was tested for a plateau by relaxing its atoms further, towards 0.001 eV/Å, and then its cell if they moved, and any fall of over 0.5 meV per formula unit was kept. The reversed states and any minimum on a route weren't tested so. The cations are in one fixed quasi-random arrangement. Coordinations are Hoppe's effective ones, with their weighted bond lengths. The dopants' and vacancies' sites aren't searched again in the reversed state, so it can differ in energy. Uniform reversal is a climbing elastic band on which the rows of anions along c are held in step, as is the ions' net shift along a and b. The atoms are otherwise free. A barrier is its top over the starting state. That top wasn't tested for a second unstable direction, so a lower way may lie beside it. The polarisation is half the charge that a reversal moves along c, by Berry phases. Those phases, and the images' and the reversed state's energies, are at (¼, ¼, ¼). The steepest slope is the field along c at which the band's own path would run downhill throughout. Nothing is relaxed in a field, so it only estimates the intrinsic coercive field. Real films switch by nuclei and moving walls, at lower fields. The free path holds no atoms, and its barrier depends on the cell's size. It was searched with PET-MAD, on which its way between the saddles rests. The other methods have only the saddle that is highest in the main one.", "known_errors": ["The checks against measurements give mean differences, for r²SCAN+rVV10 unless another method is named. Our marks were set beforehand. A value's is in brackets, and changes between compositions or stresses have to be within 50% of their size, with 80% going the right way.", "The polarisation by the tetragonal route, against spontaneous ones inferred from Y-doped HfO2 films: 12% off on 3 values (mark 20%). This met our marks.", "That polarisation, against √3 times the remanent one of (111) HfO2 films with Ce, Y or Zr: 2.1 times as large on 5 values (mark 20%); the changes are 46% off; 2 of 2 go the right way. This missed our marks. A remanent value counts only the part of a film that is polar and switches.", "The steepest slope of a uniform reversal's energy against its polarisation, on the route where it's least, against the coercive fields along c of (111) HfO2 films with Ce, Y or Zr: 7.7 times as large on 5 values (mark 50%). This missed our marks. Films switch by nuclei and moving walls.", "Barriers have no measured values. Other dopants weren't checked, nor the effects of vacancies or strain.", "VASP's r²SCAN+rVV10 differs by 4% on 22 barriers (of 74 meV per formula unit on average).", "In undoped crystals, on 24 barriers (of 106 meV per formula unit on average), the differences from the RPA are 5% for r²SCAN+rVV10, 7% for r²SCAN, 5% for PBEsol, 9% for LDA and 12% for HSE06.", "The free path is searched twice, the second time harder, and the lower sound one is kept. ", "Our DFT code warns that the Berry phases' mesh is coarse, but 2×2×4 k-points changed 15 polarisations by 0.3% at most.", "Another quasi-random arrangement of the dopants changed 48 uniform barriers by 11% on average, and 37 meV per formula unit at most."], "doubts": ["Some of these results are doubtful; see the notes after them."], "starting_state": {"r²SCAN+rVV10": {"a_b_c_A": [5.209, 4.955, 5.212], "angles_deg": [90.2, 90.0, 90.0], "volume_per_cation_site_A3": 33.63, "by_element": {"Ba": {"coordination": 6.7, "bond_A": 2.597, "bader_charge_e": 1.53}, "Zr": {"coordination": 6.5, "bond_A": 2.126, "bader_charge_e": 2.67}, "O": {"coordination": 3.2, "bond_A": 2.126, "bader_charge_e": -1.34}}, "mean_anion_shifts_from_fluorite_A": {"tetragonal_along_a": 0.348, "polar_along_c": 0.319, "antipolar_along_c": 0.324}, "mean_stress_in_the_plane_GPa": -8.2}, "gap_eV": {"r²SCAN+rVV10": 4.15, "HSE06": 5.24}}, "uniform_reversal": {"by the tetragonal structure": {"motion": "The threefold oxygens go back through their fluorite sites, and the same layers end polar.", "no_band_to_a_reversed_state": "In r²SCAN+rVV10 the reversed state relaxed to a structure nearer to the tetragonal phase. It ended 0.38 Å rms from the pure tetragonal phase, with 4 atoms over 0.7 Å from its sites, and 22% of the way to the antipolar phase.", "r²SCAN+rVV10": {"tetragonal_minimum": "a distorted one, in which only 44% of the Hf and Zr that could have eight bonds keep them", "anions'_mean_travel_against_the_cations_A": 0.272, "effective_charge_of_an_anion_over_that_travel_e": -2.03, "images": {"charge_switched_uC_per_cm2": [0.0, 6.5, 13.3, 19.4, 24.4, 31.2, 38.3, 44.5, 51.0], "energy_meV_per_formula_unit": [0.0, 7.5, 20.8, 34.9, 38.2, 38.5, 39.0, 32.6, 25.6], "largest_force_left_eV_per_A": 0.04}}, "top": {"r²SCAN+rVV10": {"a_b_c_A": [5.209, 4.955, 5.235], "angles_deg": [90.7, 91.8, 90.0], "volume_per_cation_site_A3": 33.76, "by_element": {"Ba": {"coordination": 7.9, "bond_A": 2.608, "bader_charge_e": 1.54}, "Zr": {"coordination": 6.5, "bond_A": 2.131, "bader_charge_e": 2.68}, "O": {"coordination": 3.3, "bond_A": 2.134, "bader_charge_e": -1.35}}, "mean_anion_shifts_from_fluorite_A": {"tetragonal_along_a": 0.232, "polar_along_c": 0.109, "antipolar_along_c": 0.106}, "mean_stress_in_the_plane_GPa": -8.1}, "gap_eV": {"r²SCAN+rVV10": 3.8, "HSE06": 4.89}}}, "with the layers changing roles": {"motion": "The spacer layers turn polar as the polar ones turn into spacers. Halfway is the Pbcn structure, or the tetragonal one where the antipolar shift vanishes.", "no_band_to_a_reversed_state": "In r²SCAN+rVV10 the reversed state relaxed to a structure nearer to the tetragonal phase. It ended 0.42 Å rms from the pure tetragonal phase, with 8 atoms over 0.7 Å from its sites, and 21% of the way to the antipolar phase."}, "across the cation planes": {"motion": "The threefold oxygens go on through a plane of cations, by the Pbcm structure. That moves charge the opposite way to the other two routes.", "barrier_meV_per_formula_unit": {"r²SCAN+rVV10": 103.1, "r²SCAN": 108.7, "PBEsol": 104.8, "LDA": 109.0, "HSE06": 120.2}, "polarisation_uC_per_cm2": {"r²SCAN+rVV10": 56.8, "r²SCAN": 58.3, "PBEsol": 57.9, "LDA": 58.5}, "steepest_slope_as_a_field_there_and_back_MV_per_cm": {"r²SCAN+rVV10": [16.0, 14.2], "r²SCAN": [16.6, 14.3], "PBEsol": [16.7, 14.3], "LDA": [17.8, 15.6]}, "reversed_state's_energy_meV_per_formula_unit": {"r²SCAN+rVV10": 0.1, "r²SCAN": 0.1, "PBEsol": 0.1, "LDA": 0.1}, "r²SCAN+rVV10": {"anions'_mean_travel_against_the_cations_A": 0.623, "effective_charge_of_an_anion_over_that_travel_e": -1.97, "images": {"charge_switched_uC_per_cm2": [0.0, 7.0, 16.0, 26.7, 39.8, 54.4, 69.7, 83.9, 95.8, 105.7, 113.6], "energy_meV_per_formula_unit": [0.0, 7.2, 32.1, 66.7, 93.6, 103.0, 93.7, 67.5, 35.0, 8.1, 0.1], "largest_force_left_eV_per_A": 0.04}}, "top": {"r²SCAN+rVV10": {"a_b_c_A": [5.209, 4.955, 5.203], "angles_deg": [91.0, 90.1, 90.0], "volume_per_cation_site_A3": 33.56, "by_element": {"Ba": {"coordination": 7.2, "bond_A": 2.638, "bader_charge_e": 1.53}, "Zr": {"coordination": 6.0, "bond_A": 2.11, "bader_charge_e": 2.66}, "O": {"coordination": 3.0, "bond_A": 2.104, "bader_charge_e": -1.34}}, "mean_anion_shifts_from_fluorite_A": {"tetragonal_along_a": 0.361, "polar_along_c": 0.618, "antipolar_along_c": 0.61}, "mean_stress_in_the_plane_GPa": -6.0}, "gap_eV": {"r²SCAN+rVV10": 3.83, "HSE06": 4.9}}}}, "lowest_free_path_found": {"search": "PET-MAD relaxed 2 paths, towards 1 reversed state. The one that was kept, by its r²SCAN+rVV10 top, began as the route across the cation planes, taken by single rows of oxygen. It has 6 high summits in PET-MAD, of which r²SCAN+rVV10 refined 1.", "barrier_meV_per_formula_unit": {"r²SCAN+rVV10": 10.1, "r²SCAN": 11.1, "PBEsol": 10.5, "LDA": 11.1, "HSE06": 12.8}, "PET-MAD": {"deepest_well_on_the_way_under_both_polar_states_meV_per_formula_unit": 35}, "r²SCAN+rVV10": {"barrier_eV_per_cell": 0.32, "barrier_over_the_lowest_uniform_one": 0.1, "rows_of_oxygen_at_the_top": {"under a fifth of the way": 0, "on their way": 1, "over four fifths of the way": 7}}, "top": {"r²SCAN+rVV10": {"a_b_c_A": [5.209, 4.955, 5.211], "angles_deg": [89.0, 90.0, 90.0], "volume_per_cation_site_A3": 33.62, "by_element": {"Ba": {"coordination": 6.9, "bond_A": 2.609, "bader_charge_e": 1.53}, "Zr": {"coordination": 6.5, "bond_A": 2.125, "bader_charge_e": 2.67}, "O": {"coordination": 3.2, "bond_A": 2.124, "bader_charge_e": -1.34}}, "mean_anion_shifts_from_fluorite_A": {"tetragonal_along_a": 0.306, "polar_along_c": 0.9, "antipolar_along_c": 0.895}, "mean_stress_in_the_plane_GPa": -7.7}, "gap_eV": {"r²SCAN+rVV10": 4.06, "HSE06": 5.15}}}, "changes": {"from": "ZrO2 with Ba on 6.25% of the cation sites and compensating vacancies on 3.12% of the O sites, as a (001) film at 0% biaxial strain", "the barrier to uniform reversal across the cation planes, in meV per formula unit": {"r²SCAN+rVV10": -12.4, "r²SCAN": -15.8, "PBEsol": -12.6, "LDA": -7.7, "HSE06": -18.7, "methods_agree_on_the_sign": "yes"}, "the barrier on the lowest free path found, in meV per formula unit": {"r²SCAN+rVV10": -12.9, "r²SCAN": -17.4, "PBEsol": -14.3, "LDA": -11.8, "HSE06": -20.7, "methods_agree_on_the_sign": "yes"}, "the polarisation that reverses across the cation planes, in μC/cm²": {"r²SCAN+rVV10": -2.9, "r²SCAN": -3.2, "PBEsol": -2.4, "LDA": -1.3, "methods_agree_on_the_sign": "yes"}}, "r²SCAN+rVV10_structure_at_the_top_across_the_cation_planes": {"cell_A": [[10.418, 0.0, 0.0], [0.0, 9.909, 0.0], [-0.012, -0.191, 10.404]], "fractional_positions": {"Ba": "0.9931 0.9650 0.9775; 0.2546 0.4656 0.2206", "Zr": "0.0165 0.0097 0.4881; 0.9809 0.2426 0.2527; 0.9812 0.2463 0.7352; 0.0143 0.5240 0.9650; 0.0195 0.5102 0.4739; 0.9952 0.7277 0.2357; 0.9864 0.7403 0.7111; 0.2341 0.0151 0.2253; 0.2332 0.0190 0.7233; 0.2533 0.2338 0.9729; 0.2652 0.2361 0.4918; 0.2338 0.5116 0.7304; 0.2711 0.7487 0.9766; 0.2670 0.7413 0.4755; 0.5130 0.0192 0.9857; 0.5188 0.0126 0.4832; 0.5024 0.2363 0.2406; 0.4882 0.2365 0.7296; 0.5094 0.5175 0.9847; 0.5115 0.5196 0.4851; 0.4835 0.7445 0.2432; 0.4820 0.7489 0.7407; 0.7431 0.0174 0.2177; 0.7351 0.0179 0.7233; 0.7671 0.2419 0.9749; 0.7670 0.2485 0.4820; 0.7369 0.5139 0.2355; 0.7307 0.5153 0.7308; 0.7494 0.7381 0.9890; 0.7607 0.7347 0.4896", "O": "0.1377 0.1944 0.1221; 0.1291 0.1526 0.3596; 0.1211 0.1565 0.6061; 0.1246 0.1474 0.8470; 0.0266 0.4337 0.2611; 0.1953 0.4215 0.4845; 0.0497 0.4370 0.7238; 0.1881 0.4268 0.9410; 0.1165 0.6638 0.0949; 0.1242 0.6573 0.3642; 0.1310 0.6481 0.6040; 0.1175 0.6765 0.8548; 0.0589 0.9206 0.2311; 0.1994 0.9308 0.4802; 0.0585 0.9269 0.6989; 0.2250 0.9382 0.0092; 0.3815 0.1163 0.1117; 0.3742 0.1106 0.3523; 0.3784 0.1011 0.6040; 0.3759 0.1088 0.8558; 0.4396 0.3334 0.4482; 0.3085 0.3255 0.7100; 0.4182 0.3461 0.0203; 0.3847 0.6340 0.0992; 0.3850 0.6085 0.3633; 0.3757 0.6111 0.6099; 0.3722 0.5986 0.8557; 0.3097 0.8348 0.2515; 0.4504 0.8299 0.4674; 0.3018 0.8335 0.7442; 0.4585 0.8324 0.9459; 0.6286 0.1599 0.1079; 0.6290 0.1402 0.3576; 0.6231 0.1612 0.6027; 0.6182 0.1518 0.8586; 0.5491 0.4317 0.2270; 0.6909 0.4341 0.4893; 0.5508 0.4254 0.7262; 0.6868 0.4251 0.9718; 0.6242 0.6513 0.1063; 0.6302 0.6542 0.3546; 0.6233 0.6578 0.6114; 0.6226 0.6520 0.8560; 0.5629 0.9266 0.2134; 0.6983 0.9241 0.4963; 0.5546 0.9320 0.7109; 0.7031 0.9359 0.9864; 0.8719 0.1334 0.1134; 0.8753 0.0895 0.3593; 0.8747 0.1058 0.6058; 0.8611 0.1169 0.8465; 0.7906 0.3266 0.2695; 0.9479 0.3218 0.4796; 0.8014 0.3325 0.7125; 0.9382 0.3400 0.9501; 0.8735 0.5972 0.1045; 0.8698 0.6135 0.3586; 0.8717 0.5996 0.6074; 0.8730 0.6206 0.8595; 0.8257 0.8355 0.1783; 0.9407 0.8230 0.5001; 0.8173 0.8415 0.7615"}}, "notes_on_the_results": {"doubts": ["In PET-MAD the free path passes through a structure 35 meV per formula unit below both polar states. The barrier that is given counts from the start, and the climb out of that structure is larger."]}, "run_times": ["tighter r²SCAN+rVV10 relaxations of the phases in our DFT code, 6 runs (94 atoms): 42 to 99 s each on 8 vCPUs (AMD EPYC 9755, Intel Xeon).", "one route's r²SCAN+rVV10 relaxations and elastic bands in our DFT code, with starts and steps from PET-MAD, 3 runs (94 atoms): 400 to 1,106 s each on 8 vCPUs (AMD EPYC 9755).", "a search for paths with PET-MAD, and its r²SCAN+rVV10 saddles in our DFT code, 2 runs (94 atoms): 378 to 638 s each on 16 vCPUs (Intel Xeon 6975P-C).", "r²SCAN+rVV10 single points in our DFT code, with a search for lower electronic states and Bader charges (94 atoms): 1,527 s on 8 vCPUs (AMD EPYC 9755).", "the phases, bands and saddle relaxed again in r²SCAN, in our DFT code, with steps from PET-MAD (94 atoms): 900 s on 8 vCPUs (AMD EPYC 9755).", "tighter r²SCAN relaxations of the phases in our DFT code (94 atoms): 247 s on 8 vCPUs (AMD EPYC 9755).", "r²SCAN single points in our DFT code, with a search for lower electronic states (94 atoms): 479 s on 8 vCPUs (AMD EPYC 9755).", "the phases, bands and saddle relaxed again in PBEsol, in our DFT code, with steps from PET-MAD (94 atoms): 496 s on 8 vCPUs (AMD EPYC 9755).", "tighter PBEsol relaxations of the phases in our DFT code (94 atoms): 222 s on 8 vCPUs (AMD EPYC 9755).", "PBEsol single points in our DFT code, with a search for lower electronic states (94 atoms): 155 s on 8 vCPUs (AMD EPYC 9755).", "the phases, bands and saddle relaxed again in LDA, in our DFT code, with steps from PET-MAD (94 atoms): 716 s on 8 vCPUs (AMD EPYC 9755).", "tighter LDA relaxations of the phases in our DFT code (94 atoms): 192 s on 8 vCPUs (AMD EPYC 9755).", "LDA single points in our DFT code, with a search for lower electronic states (94 atoms): 121 s on 8 vCPUs (AMD EPYC 9755).", "HSE06 single points in our DFT code, with a search for lower electronic states (94 atoms): 51 s on one H100.", "r²SCAN+rVV10 single points in our DFT code, with a search for lower electronic states and Berry phases (94 atoms): 1,101 s on 8 vCPUs (AMD EPYC 9755).", "r²SCAN single points in our DFT code, with a search for lower electronic states and Berry phases (94 atoms): 470 s on 8 vCPUs (AMD EPYC 9755).", "PBEsol single points in our DFT code, with a search for lower electronic states and Berry phases (94 atoms): 147 s on 8 vCPUs (AMD EPYC 9755).", "LDA single points in our DFT code, with a search for lower electronic states and Berry phases (94 atoms): 162 s on 8 vCPUs (AMD EPYC 9755)."]}